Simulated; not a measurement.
{"formula": "Sn5Se5S", "space_group": "C2/m", "property": "relaxed structure and formation energy", "method": {"name": "r²SCAN+rVV10", "program": "dft"}, "notes": ["A learned potential took the relaxation's first steps, and DFT finished it. No distortion of lower symmetry was looked for, except any that an order of spins or orbitals brings, so the crystal may be unstable against one.", "The values with spin–orbit coupling rest on a further run, with no atom moved. All the others leave it out.", "The hull is built from a list of measured and predicted phases of these elements, in the same method. Most of those were relaxed by a learned potential and then loosely by DFT, which in a few left the potential's cell as it was.", "The states at the Fermi level are averaged over about 0.1 eV.", "A label such as Sn1 counts that element's sites, in the structure's order.", "The formation energy is relative to grey Sn, trigonal Se and orthorhombic S₈.", "Our list of phases has no other structure of this formula, so none was compared."], "values": {"formation_energy_eV_per_atom": -0.406, "energy_above_hull_meV_per_atom": 74, "cohesive_energy_eV_per_atom": 3.49, "band_gap_eV": 0.0, "states_at_fermi_level_per_eV_per_atom": 0.38, "unenhanced_sommerfeld_coefficient_mJ_per_K2_per_mol_of_atoms": 0.89, "density_g_per_cm3": 5.82, "volume_Å3_per_atom": 26.45, "magnetic_order": "none", "formation_energy_with_spin_orbit_eV_per_atom": -0.397, "band_gap_with_spin_orbit_eV": 0.0, "states_at_fermi_level_with_spin_orbit_per_eV_per_atom": 0.38, "dimensions_of_bonding": 3, "is_polar": false, "nearest_neighbours_Å": {"Sn–Se": 2.8, "Sn–S": 2.85}, "neighbours": {"Sn1": "2 S at 2.89 Å and 4 Se at 2.92 Å [SnS₂Se₄ octahedron]", "Sn2 and Sn3": "5 Se at 2.80 to 2.98 Å and 1 S at 2.85 to 2.93 Å [SnSe₅S octahedron, angles 87 to 93°]", "Se1": "4 Sn (2 at 2.80 and 2 at 2.86 Å)", "Se2": "5 Sn at 2.82 to 2.92 Å", "Se3": "5 Sn at 2.89 to 2.98 Å", "S": "6 Sn (2 at 2.85, 2 at 2.89 and 2 at 2.93 Å)"}, "shortest_distances_of_other_pairs_Å": {"Sn–Sn": 3.99}, "lowest_mixture_of_other_formulas": [{"formula": "SnSe", "space_group": "Pnma", "share_of_atoms": 0.727, "formation_energy_eV_per_atom": -0.478, "structure_is_from": "the Materials Project"}, {"formula": "SnS2", "space_group": "P-3m1", "share_of_atoms": 0.136, "formation_energy_eV_per_atom": -0.521, "structure_is_from": "the Materials Project"}, {"formula": "SnSe2", "space_group": "P-3m1", "share_of_atoms": 0.136, "formation_energy_eV_per_atom": -0.443, "structure_is_from": "the Materials Project"}], "energy_above_that_mixture_meV_per_atom": 74}, "structure": {"cell": {"a": 12.941, "b": 5.778, "c": 8.213, "beta": 108.64}, "sites": [["Sn", "2a", 0, 0, 0], ["Sn", "4i", 0.3334, 0, 0.1717], ["Sn", "4i", 0.3415, 0, 0.6661], ["Se", "2d", 0, 0.5, 0.5], ["Se", "4i", 0.1712, 0, 0.3336], ["Se", "4i", 0.1692, 0, 0.8355], ["S", "2b", 0, 0.5, 0]], "relaxed_in": "r²SCAN+rVV10", "before_relaxation": {"source": "a calculated one from the Alexandria database", "space_group": "C2/m", "cell": {"a": 13.115, "b": 5.861, "c": 8.336, "beta": 108.79}, "sites": [["Sn", "2a", 0, 0, 0], ["Sn", "4i", 0.3343, 0, 0.1731], ["Sn", "4i", 0.3414, 0, 0.667], ["Se", "2d", 0, 0.5, 0.5], ["Se", "4i", 0.1722, 0, 0.3327], ["Se", "4i", 0.1717, 0, 0.8402], ["S", "2b", 0, 0.5, 0]]}}, "notes_on_the_results": {"notes": ["Through its 4 Se and 2 S, Sn1 shares edges with 10 Sn, and corners with 6 Sn (Sn–S/Se–Sn 180°). Through its 5 Se and 1 S, Sn2 shares edges with 10 Sn, and corners with 4 Sn (Sn–Se/S–Sn 178 to 180°). Through its 5 Se and 1 S, Sn3 shares edges with 9 Sn, and corners with 6 Sn (Sn–Se/S–Sn 173 to 180°).", "The relaxed crystal is itself among the listed phases, one from Alexandria.", "No moments survive from a start with parallel spins."], "on_the_method": {"known_error": "On compounds with a large volume per atom in our tests, it missed measured formation enthalpies by 0.06 eV per atom and volumes by 1.7% on average. Its competing phases and elements may have used any of our builds. Put on one zero, their energies agreed within 0.13 meV per atom in nine of ten, but about one magnetic run in fifty ended in another state."}}, "run_times": {"relaxation_and_ground_state": ["The learned potential PET-MAD, first guess at the structure, which DFT may not use (11 atoms): 12 s on 4 vCPUs (AMD EPYC).", "r²SCAN+rVV10 single point (11 atoms, 36 k-points, spin-polarised): 14 s on 4 vCPUs (AMD EPYC).", "r²SCAN+rVV10 single point, 3 runs (11 atoms): from 7 s (120 k-points, light settings) to 13 s (288 k-points) on 16 vCPUs (AMD EPYC), summing to 30 s.", "r²SCAN+rVV10 relaxation, 2 runs (11 atoms): 18 s (135 k-points, 6 steps) and 23 s (288 k-points, 4 steps) on 16 vCPUs (AMD EPYC).", "r²SCAN+rVV10 single point with band energies (11 atoms, 200 k-points, bands at 238 k-points): 27 s on 16 vCPUs (AMD EPYC).", "r²SCAN+rVV10 single point with density of states (11 atoms, 75 k-points, 600-point k-mesh for the density of states): 14 s on 16 vCPUs (AMD EPYC).", "r²SCAN+rVV10+SOC single point with density of states (11 atoms, 75 k-points, 600-point k-mesh for the density of states): 40 s on 16 vCPUs (AMD EPYC).", "Together these used 42 vCPU-minutes."]}}